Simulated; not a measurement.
{"film": "amorphous In–Ga–Zn oxide (In:Ga:Zn = 5:1:6)", "defect": "an oxygen vacancy", "method": "Plane-wave PAW DFT in VASP 6.6.1, with the potentials In_d, Ga_d_GW, Zn, O and H, at 450 eV, in a periodic amorphous cell of about 72 metal atoms, made self-consistent at the one k-point (¼, ¼, ¼). Each run begins with a rough one in PBEsol, which in a charged cell gives a BRMIX warning, as it starts from neutral atoms. Every run is a single point at a structure that r²SCAN relaxed in our DFT code, in a cell that a learned potential had quenched. A defect's structure is a minimum from a search about one site. It needn't be the lowest there, nor its charge the stable one. The cell has one defect for about 100 O, and a uniform background cancels any charge. Its O are matched to the perfect film's by the least movement, which also names any vacant site, and a distance from the defect is from the nearest of that site and its H. The O K edge is the absorption of X-rays by one O's 1s electron, in the dipole approximation, as the mean of three polarisations. The cell is made self-consistent, without spin, with a whole 1s electron or half of one taken from that O and from the cell, in the meta-GGA r²SCAN or LAK. With that density held, the empty levels are found at four special k-points. A line's energy is its level, plus the cost in total energy of the whole hole in the same functional, plus one constant for each method, which puts crystalline ZnO's highest peak at 537.6 eV, the median of seven published spectra, which span 1.1 eV. Lines are Gaussians, 1 eV wide at half height, and there are no vibrations or excitations of a second electron. Everything is for 528 to 548 eV. The edge is where the cross-section first reaches 0.25 Mb, the mean energy is weighted by it, and a peak is a maximum that stands out by 3% of the highest. An initial-state shift is the depth of r²SCAN's 1s level with no hole, less the mean in the perfect cell. For that, the levels of the half of the atoms that lie furthest from the defect are aligned with the perfect cell's. The O is the hydroxyl's, or at a vacancy the one within 4 Å whose level the vacancy changes most, up or down. It's compared with the O at the same site of the perfect film. A film's spectrum would be the mean over all its O. The initial-state shifts aren't corrected for the charged defect's periodic images or background. In, Ga and Zn count as bonded to O within 2.65, 2.35 and 2.5 Å, and to H within 2.45, 2.2 and 2.25, and H to O within 1.3.", "film's_making": "The film is modelled by 7 cubic, periodic and stoichiometric cells of 162 atoms, with no surface and no hydrogen of their own. A learned potential cooled each from a melt, at 10 K/ps from 1,900 to 700 K, at no pressure. 1 more of this film's cells was dropped for beginning to crystallise. r²SCAN relaxed the cells to zero pressure, though a cube keeps a shear stress of about 1 GPa, and aged them: it put a vacancy (neutral, and +2) or a proton at each O, or a hydride beside each metal atom, relaxed, undid that and relaxed again, and kept any form that was over 0.04 eV lower with no O–O or metal–metal bond. A wider search can still find lower ones. A sputtered or ALD film isn't made so, and its structure may differ.", "known_errors": "At three sites in r²SCAN with a whole hole, a 3×3×3 mesh in place of the four k-points changed the cross-section by 1% on average, and moved the edge and peaks by at most 0.1 eV, though a faint peak can come or go. No larger cell was tried, and no second code has repeated a spectrum.", "lab_check": "Six measured peaks of crystalline β-Ga₂O₃, In₂O₃ and Mg(OH)₂ were compared with our nearest ones. On the scale that we had fixed beforehand, from the highest peaks of ZnO and MgO, r²SCAN's with a whole hole were 1.0 eV off on average, or 30% of the peaks' spacing, which misses our bar of 15%. That matched different peaks of MgO, so after seeing the spectra we set the scale here on ZnO alone. On it the miss is 0.5 eV (15%) with a whole hole in either functional, which is no fresh test. Half a hole does as well on the oxides, but gives no separate first peak in the hydroxide. The heights weren't checked, and we found no measured spectrum of a film like these or of a defect.", "series": "O K edges: oxygen vacancies in amorphous In–Ga–Zn oxide (In:Ga:Zn = 5:1:6)", "cell": {"name": "cell 5, site 123", "atoms_with_no_defect": "In30 Ga6 Zn36 O90", "side_Å": 12.78, "film's_density_g/cm³": 6.14}, "charge": "+2", "metals_about_the_vacant_site_in_the_perfect_film": "In3Ga", "atoms_within_4_Å_of_the_defect_or_described_below,_by_their_numbers_in_this_cell,_xyz_in_Å": "the vacant site: 0.00 0.00 0.00; In 12: -2.35 0.21 0.29; O 119: 0.00 1.86 1.57; In 21: 1.58 0.55 1.83; O 87: -1.79 -1.50 -0.91; Ga 32: -0.28 -1.64 -1.96; O 158: 1.58 1.95 -1.22; In 6: -0.06 2.81 -0.32; O 149: -1.97 1.98 -0.62; O 138: 2.82 -0.22 0.46; O 85: -1.97 -0.55 2.09; O 150: 0.27 -0.32 -3.06; O 72: 0.64 -2.88 -0.93; Zn 46: 1.81 0.83 -2.76; O 108: 1.05 -0.69 3.45; In 13: -0.73 -1.81 3.16; In 16: -1.24 -3.66 -0.12", "O": "atom 119", "is": "the most changed O within 4 Å", "neighbours_(and_how_many_O_each_metal_has)": "Zn at 1.88 Å (3 O), In at 2.06 Å (4 O), In at 2.12 Å (5 O)", "from_the_defect_Å": 2.43, "in_the_perfect_film": "Zn at 1.82 Å (3 O), In at 2.09 Å (5 O), In at 2.10 Å (5 O)", "moved_from_there_Å": 0.27, "initial-state_shift_in_r²SCAN_eV": 0.28, "of_which_the_change_from_the_perfect_film_eV": 0.68, "absorption_in_the_perfect_film": {"cross-section_in_Mb_at_every_0.5_eV_from_528_eV": {"r²SCAN, whole hole": "0.00 0.00 0.00 0.00 0.01 0.04 0.10 0.25 0.48 0.70 0.92 1.06 0.97 0.74 0.59 0.54 0.53 0.56 0.58 0.59 0.59 0.57 0.57 0.53 0.50 0.50 0.49 0.44 0.39 0.38 0.41 0.44 0.46 0.46 0.46 0.46 0.46 0.42 0.39 0.41 0.45", "r²SCAN, half a hole": "0.00 0.00 0.00 0.01 0.04 0.08 0.18 0.31 0.43 0.60 0.86 1.09 1.11 0.91 0.75 0.65 0.67 0.70 0.70 0.70 0.69 0.71 0.70 0.64 0.61 0.60 0.55 0.49 0.45 0.47 0.50 0.53 0.54 0.53 0.53 0.54 0.50 0.45 0.45 0.49 0.52", "LAK, whole hole": "0.00 0.00 0.00 0.00 0.01 0.05 0.12 0.30 0.54 0.76 0.94 1.01 0.91 0.71 0.57 0.51 0.51 0.55 0.55 0.56 0.56 0.55 0.55 0.52 0.50 0.50 0.47 0.42 0.37 0.37 0.40 0.42 0.43 0.44 0.44 0.44 0.44 0.41 0.38 0.41 0.45"}, "peaks_in_eV_(and_Mb)": {"r²SCAN, whole hole": "533.5 (1.06), 537.7 (0.60), 544.4 (0.46)", "r²SCAN, half a hole": "533.8 (1.14), 538.6 (0.71), 543.8 (0.54)", "LAK, whole hole": "533.4 (1.01), 537.8 (0.56), 545.8 (0.45)"}, "edge_eV": {"r²SCAN, whole hole": 531.5, "r²SCAN, half a hole": 531.28, "LAK, whole hole": 531.39}, "mean_energy_eV": {"r²SCAN, whole hole": 538.7, "r²SCAN, half a hole": 538.8, "LAK, whole hole": 538.62}}, "absorption_with_the_defect": {"cross-section_in_Mb_at_every_0.5_eV_from_528_eV": {"r²SCAN, whole hole": "0.00 0.00 0.00 0.00 0.01 0.05 0.13 0.32 0.63 0.88 1.00 1.06 0.92 0.70 0.58 0.52 0.48 0.50 0.60 0.61 0.60 0.64 0.60 0.56 0.55 0.52 0.45 0.43 0.40 0.37 0.35 0.38 0.41 0.40 0.37 0.34 0.38 0.46 0.47 0.43 0.42", "r²SCAN, half a hole": "0.00 0.00 0.00 0.01 0.03 0.08 0.20 0.41 0.63 0.76 0.95 1.15 1.10 0.89 0.74 0.62 0.58 0.67 0.72 0.71 0.74 0.76 0.73 0.73 0.69 0.61 0.56 0.51 0.45 0.42 0.43 0.47 0.49 0.46 0.40 0.39 0.46 0.51 0.49 0.48 0.48", "LAK, whole hole": "0.00 0.00 0.00 0.00 0.02 0.06 0.16 0.38 0.72 0.94 1.00 0.96 0.80 0.66 0.57 0.50 0.46 0.49 0.59 0.59 0.58 0.61 0.57 0.54 0.54 0.51 0.44 0.41 0.38 0.35 0.34 0.37 0.40 0.38 0.36 0.35 0.39 0.46 0.44 0.40 0.40"}, "peaks_in_eV_(and_Mb)": {"r²SCAN, whole hole": "533.4 (1.06), 538.5 (0.64), 544.0 (0.41), 546.8 (0.47)", "r²SCAN, half a hole": "533.6 (1.17), 538.3 (0.76), 543.9 (0.49)", "LAK, whole hole": "533.1 (1.01), 537.2 (0.61), 538.5 (0.61), 544.0 (0.40), 546.6 (0.46)"}, "edge_eV": {"r²SCAN, whole hole": 531.37, "r²SCAN, half a hole": 531.14, "LAK, whole hole": 531.25}, "mean_energy_eV": {"r²SCAN, whole hole": 538.44, "r²SCAN, half a hole": 538.52, "LAK, whole hole": 538.36}}, "change_from_the_perfect_film_eV": {"edge": {"r²SCAN, whole hole": -0.13, "r²SCAN, half a hole": -0.15, "LAK, whole hole": -0.14}, "mean energy": {"r²SCAN, whole hole": -0.26, "r²SCAN, half a hole": -0.29, "LAK, whole hole": -0.26}}, "run_times": ["r²SCAN ground state, with core levels and field gradients, in VASP, 2 runs (161 to 162 atoms): 476 to 504 s each on 16 vCPUs (AMD EPYC, Intel Xeon).", "r²SCAN single point with a core hole, and its absorption at that density, in VASP, 2 runs (161 to 162 atoms): 1,460 to 2,002 s each on 16 vCPUs (AMD EPYC, Intel Xeon).", "r²SCAN single point with half a core hole, and its absorption at that density, in VASP, 2 runs (161 to 162 atoms): 2,183 to 2,272 s each on 16 vCPUs (AMD EPYC).", "LAK single point with a core hole, and its absorption at that density, in VASP, 2 runs (161 to 162 atoms): 1,554 to 2,191 s each on 16 vCPUs (AMD EPYC).", "LAK ground state, with core levels and field gradients, in VASP, 2 runs (161 to 162 atoms): 716 to 728 s each on 16 vCPUs (AMD EPYC, Intel Xeon)."]}